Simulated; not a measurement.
{"formula": "RbTl2NpBr6", "space_group": "P2_1/c", "property": "magnetic ground state among collinear orders", "method": {"name": "r²SCAN+U (U = 1 eV on Np)", "program": "dft", "known_error": "Our tests don't give its error for the magnetic order of a compound of Np or Pu, and it can choose the wrong order, or give one to a crystal that really has none."}, "notes": ["The moments are spins alone, and a site's is that within a sphere whose radius is about 0.4 of its atom's shortest bond.", "The values with spin–orbit coupling rest on a further run, with no atom moved and the spins started along c. All the others leave it out. A small change in an actinide's spin doesn't show that the coupling matters little.", "The moments on neptunium are the spins alone, without the orbital moment, which opposes the spin and is usually as large or larger. The real moments on neptunium, and their order, may be quite different, or they may vanish.", "With spin–orbit coupling a gap in r²SCAN+U is usually too narrow, so it needn't be nearer the real one than the gap without."], "caution": "Some of these results are doubtful; see the notes after them.", "structure": {"cell": {"a": 7.771, "b": 8.835, "c": 13.182, "beta": 120.67}, "sites": [["Rb", "2a", 0, 0, 0], ["Tl", "4e", 0.1969, 0.0785, 0.7278], ["Np", "2d", 0.5, 0, 0.5], ["Br", "4e", 0.1428, 0.1611, 0.4561], ["Br", "4e", 0.2502, 0.7304, 0.4043], ["Br", "4e", 0.4167, 0.0814, 0.2654]], "relaxed_in": "r²SCAN+U (U = 1 eV on Np)", "starting_structure": "a calculated one from the Alexandria database"}, "values": {"magnetic_order": "ferromagnetic", "kind_of_order_is_decided_in_this_method": false, "net_moment_μB_per_formula_unit": 4.0, "magnetisation_T": 0.12, "site_moments_μB": {"Np": 3.78}, "with_spin_orbit": {"sizes_of_spin_moments_μB": {"Np": 3.65}, "net_spin_moment_μB_per_formula_unit": 3.88}, "without_it_on_the_same_k_points": {"sizes_of_spin_moments_μB": {"Np": 3.78}, "net_spin_moment_μB_per_formula_unit": 4.0}, "list_of_orders": [{"order": "spins opposed in all of the Np–Np pairs at 7.77 Å and all at 7.93 Å", "energy_meV_per_magnetic_atom": -0.1}, {"order": "spins opposed in all of the Np–Np pairs at 7.77 Å and none at 7.93 Å", "energy_meV_per_magnetic_atom": 0.0}, {"order": "spins opposed in all of the Np–Np pairs at 7.77 Å and half at 7.93 Å", "energy_meV_per_magnetic_atom": 0.0}, {"order": "spins opposed in none of the Np–Np pairs at 7.77 Å and half at 7.93 Å", "energy_meV_per_magnetic_atom": 0.0}, {"order": "parallel spins", "energy_meV_per_magnetic_atom": 0}]}, "ground_state": {"method": "r²SCAN+U", "program": "dft", "energy_above_hull_meV_per_atom": 30}, "notes_on_the_results": {"notes": ["By their coarse meshes of k-points, the list's energies can be several meV off.", "The magnetic order is undecided, since the lowest states are too close to rank with confidence. One of them has opposed spins and no net moment, and the values are for another. The spins lie 7.8 Å or more apart and hardly couple, so they would be paramagnetic at all but the lowest temperatures.", "This is the lowest state found from six collinear starts. The list's distances and energies, per Np, are from rougher runs with fewer k-points, on the structure relaxed from parallel spins. The differences below zero are too small for those runs to tell, and the lowest had no final run. The list leaves out further states, from 0.0 up.", "The electrons with a U may settle in several states, and this is the lowest that a search found in this cell."]}}